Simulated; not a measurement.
{"formula": "K4Au8Ga", "space_group": "C2/m", "property": "relaxed structure and formation energy", "method": {"name": "r²SCAN", "program": "dft", "known_error": "On alloys and other crystals with few anions or none in our tests, it missed measured formation enthalpies by 0.05 eV per atom and volumes by 1.5% on average. Its competing phases and elements may have used any of our builds. Put on one zero, their energies agreed within 0.13 meV per atom in nine of ten, but about one magnetic run in fifty ended in another state."}, "notes": ["A learned potential took the relaxation's first steps, and DFT finished it. No distortion of lower symmetry was looked for, except any that an order of spins or orbitals brings, so the crystal may be unstable against one.", "The values with spin–orbit coupling rest on a further run, with no atom moved. All the others leave it out.", "The hull is built from a list of measured and predicted phases of these elements, in the same method. Most of those were relaxed by a learned potential and then loosely by DFT, which in a few left the potential's cell as it was.", "In our tests the cohesive energies of 22 transition metals missed by 0.4 eV per atom on average, and a compound carries its elements' errors in proportion.", "The states at the Fermi level are averaged over about 0.1 eV.", "A label such as K1 counts that element's sites, in the structure's order.", "The formation energy is relative to bcc K, fcc Au and α-Ga.", "Our list of phases has no other structure of this formula, so none was compared."], "structure": {"cell": {"a": 21.019, "b": 5.691, "c": 11.018, "beta": 97.21}, "sites": [["K", "4i", 0.0144, 0, 0.3343], ["K", "4i", 0.2159, 0, 0.398], ["K", "4i", 0.2756, 0, 0.0928], ["K", "4i", 0.4533, 0, 0.1575], ["Au", "2a", 0, 0, 0], ["Au", "2d", 0, 0.5, 0.5], ["Au", "4i", 0.1243, 0, 0.9262], ["Au", "4i", 0.2908, 0, 0.7676], ["Au", "4i", 0.4008, 0, 0.6481], ["Au", "8j", 0.1023, 0.2501, 0.1321], ["Au", "8j", 0.1175, 0.2621, 0.5786], ["Ga", "4i", 0.1739, 0, 0.7363]], "relaxed_in": "r²SCAN", "before_relaxation": {"source": "a calculated one from the Materials Project", "space_group": "C2/m", "cell": {"a": 21.027, "b": 5.68, "c": 11.05, "beta": 97.16}, "sites": [["K", "4i", 0.0145, 0, 0.3337], ["K", "4i", 0.2155, 0, 0.3976], ["K", "4i", 0.2757, 0, 0.0928], ["K", "4i", 0.4539, 0, 0.1568], ["Au", "2a", 0, 0, 0], ["Au", "2d", 0, 0.5, 0.5], ["Au", "4i", 0.1241, 0, 0.9267], ["Au", "4i", 0.2908, 0, 0.7675], ["Au", "4i", 0.4005, 0, 0.6477], ["Au", "8j", 0.1022, 0.2501, 0.1325], ["Au", "8j", 0.1177, 0.2615, 0.579], ["Ga", "4i", 0.1739, 0, 0.7375]]}}, "values": {"formation_energy_eV_per_atom": -0.38, "energy_above_hull_meV_per_atom": 0, "cohesive_energy_eV_per_atom": 2.97, "band_gap_eV": 0.0, "states_at_fermi_level_per_eV_per_atom": 0.23, "unenhanced_sommerfeld_coefficient_mJ_per_K2_per_mol_of_atoms": 0.54, "density_g_per_cm3": 9.15, "volume_Å3_per_atom": 25.15, "magnetic_order": "none", "formation_energy_with_spin_orbit_eV_per_atom": -0.373, "band_gap_with_spin_orbit_eV": 0.0, "states_at_fermi_level_with_spin_orbit_per_eV_per_atom": 0.24, "dimensions_of_bonding": 3, "is_polar": false, "nearest_neighbours_Å": {"Au–Ga": 2.44, "Au–Au": 2.71, "K–Au": 3.35}, "neighbours": {"K1": "12 Au at 3.35 to 3.83 Å, 4 K (2 at 3.59, 1 at 3.77 and 1 at 4.20 Å) and 1 Ga at 3.94 Å", "K2": "11 Au at 3.37 to 4.18 Å, 4 K (1 at 3.73, 2 at 3.79 and 1 at 4.20 Å) and 3 Ga (1 at 3.94 and 2 at 4.06 Å)", "K3": "10 Au at 3.47 to 4.04 Å, 2 Ga at 3.50 Å and 4 K (2 at 3.59, 1 at 3.71 and 1 at 3.73 Å)", "K4": "12 Au at 3.35 to 3.78 Å and 3 K (2 at 3.59 and 1 at 3.71 Å)", "Au1 and Au2": "6 Au at 2.80 to 2.86 Å and 6 K at 3.41 to 3.78 Å [icosahedron]", "Au3": "1 Ga at 2.45 Å, 3 Au (2 at 2.77 and 1 at 2.83 Å) and 6 K at 3.35 to 3.83 Å", "Au4": "1 Ga at 2.44 Å, 3 Au (2 at 2.77 and 1 at 2.80 Å) and 6 K (5 at 3.37 to 3.64 and 1 at 4.18 Å) [1 more Au at 4.10 Å]", "Au5": "6 Au (2 at 2.80, 2 at 2.82 and 2 at 2.83 Å) and 5 K (2 at 3.35, 1 at 3.51 and 2 at 3.75 Å)", "Au6": "6 Au at 2.77 to 2.85 Å and 6 K at 3.38 to 4.04 Å [icosahedron]", "Au7": "1 Ga at 2.48 Å, 4 Au at 2.71 to 2.98 Å and 5 K at 3.39 to 3.73 Å", "Ga": "4 Au (1 at 2.44, 1 at 2.45 and 2 at 2.48 Å) and 2 K at 3.50 Å"}, "lowest_mixture_of_other_formulas": [{"formula": "K4Au7Ga2", "space_group": "R-3m", "share_of_atoms": 0.5, "formation_energy_eV_per_atom": -0.383, "structure_is_by_analogy": true}, {"formula": "KAu2", "space_group": "P6_3/mmc", "share_of_atoms": 0.423, "formation_energy_eV_per_atom": -0.335, "structure_is_from": "the Materials Project"}, {"formula": "KAu5", "space_group": "P6/mmm", "share_of_atoms": 0.077, "formation_energy_eV_per_atom": -0.247, "structure_is_from": "the Materials Project"}], "energy_above_that_mixture_meV_per_atom": -28}, "notes_on_the_results": {"notes": ["The relaxed crystal is itself among the listed phases, one from the Materials Project, and the Materials Project or the COD lists a sample in its space group.", "No lower state came from starting with parallel spins."]}, "run_times": {"relaxation_and_ground_state": ["The learned potential PET-MAD, first guess at the structure, which DFT may not use (26 atoms): 17 s on 4 vCPUs (AMD EPYC).", "r²SCAN single point, 5 runs (26 atoms): from 11 s (60 k-points, light settings) to 45 s (162 k-points) on 16 vCPUs, summing to 2.0 min.", "r²SCAN relaxation (26 atoms, 80 k-points, 5 steps): 97 s on 16 vCPUs (Intel Xeon).", "r²SCAN single point with band energies (26 atoms, 80 k-points, bands at 112 k-points): 1.9 min on 16 vCPUs (Intel Xeon).", "r²SCAN single point with density of states (26 atoms, 30 k-points, 240-point k-mesh for the density of states): 41 s on 16 vCPUs (Intel Xeon).", "r²SCAN+SOC single point with density of states (26 atoms, 30 k-points, 240-point k-mesh for the density of states): 2.4 min on 16 vCPUs (Intel Xeon).", "Together these used 2.3 vCPU-hours."]}}